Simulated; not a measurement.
{"material": "amorphous Si₆₅La₃₅ oxide", "nominal_atomic_percent": {"La": 12.39, "O": 64.6, "Si": 23.01}, "how_its_cells_were_made": "The learned potential PET-MAD-S 1.6 cooled 6 melts of about 98 atoms (starting temperature 3600 to 4200 K) at 80 to 92 K/ps, with its pressure corrected to DFT's, to 45% of their starting temperature, and then to 300 K in a few ps. VASP, in r²SCAN+rVV10 without spin, then relaxed each glass's atoms and volume at 0 K. Springs kept the hot anions from pairing. So fast a quench leaves more disorder than a real glass has, and the composition may really crystallise or unmix.", "cell": "Number 6 of 6. One cell's values scatter about the glass's.", "atoms_in_the_cell": {"La": 12, "O": 62, "Si": 22}, "structure": {"method": "A learned potential's quench, last relaxed in r²SCAN+rVV10 by our DFT code.", "cubic_cell_side_angstrom": 10.959, "positions_angstrom": {"La": [[9.08, 2.87, 4.8], [10.48, 0.62, 7.44], [6.37, 9.81, 10.51], [0.34, 4.8, 8.33], [8.55, 8.13, 7.2], [7.51, 1.15, 1.8], [5.32, 3.26, 4.95], [5.66, 2.44, 8.86], [2.6, 7.33, 10.09], [4.1, 10.04, 6.8], [2.97, 2.84, 1.31], [3.37, 6.74, 2.91]], "O": [[4.86, 8.28, 3.74], [4.21, 0.3, 9.12], [6.22, 10.05, 5.18], [5.71, 10.57, 2.01], [7.72, 4.6, 9.0], [9.68, 1.08, 2.96], [0.56, 6.18, 10.43], [6.99, 3.23, 6.94], [1.25, 10.68, 5.1], [2.74, 5.4, 8.64], [6.62, 1.28, 10.62], [10.67, 9.32, 6.63], [9.26, 6.6, 4.73], [10.77, 8.71, 4.09], [7.56, 9.03, 3.23], [10.31, 4.0, 3.26], [10.72, 0.1, 9.99], [3.37, 6.09, 6.11], [0.82, 6.56, 6.86], [4.79, 8.16, 9.84], [10.58, 2.54, 9.28], [4.58, 1.87, 2.77], [6.86, 7.54, 5.28], [3.21, 0.11, 1.43], [0.15, 2.02, 5.63], [3.96, 6.2, 0.67], [4.39, 3.81, 7.06], [4.54, 3.69, 10.82], [1.97, 1.51, 10.15], [7.2, 8.08, 0.81], [9.47, 3.93, 6.97], [2.96, 8.12, 7.74], [1.67, 3.18, 7.39], [8.63, 9.8, 9.04], [4.8, 4.58, 2.38], [6.5, 5.31, 0.25], [0.18, 2.0, 0.95], [9.49, 7.5, 2.22], [7.11, 7.13, 9.24], [2.41, 8.43, 1.52], [7.76, 5.85, 6.59], [1.45, 4.21, 4.89], [3.56, 10.8, 3.97], [2.22, 9.91, 10.37], [5.14, 6.11, 8.05], [1.94, 4.53, 2.38], [8.36, 0.44, 6.31], [6.96, 1.56, 4.39], [1.93, 0.0, 7.9], [2.08, 8.32, 5.37], [8.93, 6.08, 10.91], [5.63, 1.01, 6.64], [0.65, 6.34, 3.51], [1.45, 1.45, 3.1], [2.76, 1.94, 5.29], [0.66, 10.47, 1.64], [10.32, 8.53, 10.67], [7.24, 4.54, 4.54], [7.25, 6.5, 3.07], [9.76, 6.88, 8.65], [5.97, 8.78, 7.66], [8.67, 10.52, 0.62]], "Si": [[5.62, 7.52, 8.62], [5.02, 4.96, 0.8], [2.61, 0.2, 9.34], [7.56, 5.81, 10.11], [1.49, 2.91, 5.86], [0.76, 4.68, 3.47], [6.88, 0.53, 5.68], [0.67, 9.18, 5.35], [2.23, 7.2, 6.6], [3.85, 5.26, 7.49], [2.23, 0.73, 4.34], [7.63, 6.14, 4.72], [0.12, 0.95, 2.23], [6.32, 8.7, 4.24], [7.86, 7.75, 2.21], [7.98, 4.44, 7.36], [2.08, 9.92, 1.07], [10.13, 6.97, 10.23], [4.39, 0.28, 2.58], [0.31, 1.61, 10.33], [10.26, 7.25, 3.61], [9.55, 9.93, 10.38]]}}, "density": {"method": "The volume that VASP's r²SCAN+rVV10 gave after the learned potential's quench.", "known_error": "It was 4% from the measured density (root mean square) in 45 oxide glasses and dense films.", "g_per_cm3": 4.13}, "thermal_conductivity": {"method": "Calculated by the harmonic theory of Allen and Feldman, in r²SCAN+rVV10 without spin, by our plane-wave PAW DFT code. That relaxed the cell's atoms again at its volume, to 0.003 eV/Å, and found its force constants by perturbation theory, at 500 eV and Γ. They were interpolated to 4×4×4 wavevectors, with the long-ranged forces of the Born charges. A mode's diffusivity sums its couplings to the others by the heat flux, and we gave that sum's delta function a Gaussian's standard deviation of 1.3 meV, which is four spacings of the lower half of the modes. The modes have Bose–Einstein statistics, and the structure is frozen at every temperature. Anharmonicity, the long free paths of sound waves, any electrons' heat and a film's interfaces are left out.", "known_error": "It usually reads low, and it failed its check on films. For about 55 bulk oxide glasses at room temperature, it gave a median 0.8 of the measured value, and 0.65 to 1.1 for eight in ten. About a quarter of those were measured as diffusivities, which we multiplied by our own heat capacities. For 19 oxide and nitride films the median was 0.8 too, but that range was 0.5 to 1.6, and it predicted the changes between one laboratory's films no better than assuming none. In–Zn and In–Ga–Zn oxides read 0.45 to 0.75, and no oxide of Hf or Zr could be checked. Other temperatures are nearly unchecked, and the cold values can be much lower still, as Si₃N₄'s was at 100 K.", "cautions": ["Some of these results are doubtful; see the notes after them."], "at_300_k_w_per_m_k": 0.639, "along_x_y_and_z_at_300_k_w_per_m_k": [0.62, 0.672, 0.627], "by_temperature_w_per_m_k": {"100 K": 0.353, "150 K": 0.464, "200 K": 0.541, "250 K": 0.597, "300 K": 0.639, "400 K": 0.698, "500 K": 0.735, "600 K": 0.758}, "notes_on_the_results": {"cautions": ["In this cell, some interpolated modes away from Γ are imaginary, and are left out."]}}, "dielectric_response": {"method": "Perturbation theory in r²SCAN+rVV10 by our DFT code, on a shifted 2×2×2 mesh, with the ions' part from the harmonic modes at Γ. One soft mode can dominate that part in a cell.", "known_error": "These weren't themselves checked against measurements. In 356 oxide cells both constants were a median 2% above those of a method in VASP, whose static constant erred by about 25% against measured oxides. That one was 1.6 to 1.8 times too high for five of nine films with much La or Zr, and only 0.4 to 0.6 of the four highest measured constants, those of Nb₂O₅, SrTa₂O₆, LaLuO₃ and a bismuth borate.", "electronic_dielectric_constant": 3.04, "static_dielectric_constant": 15.9, "mean_born_charges_e": {"La": 4.0, "O": -1.93, "Si": 3.26}}, "run_times": ["r²SCAN+rVV10 relaxation, perturbation theory with a field and Allen–Feldman sums in our DFT code (96 atoms): 494 s on 16 vCPUs (AMD EPYC)."]}